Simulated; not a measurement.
{"step": "CCHCHCHC* → CCHCHCC* + H*", "face": "Rh(211)", "about": "Part of a network of reactions for the thermal atomic layer deposition of Rh on itself. The slab was cut from the crystal at rev-vdW-DF2's lattice (a = 3.811 Å), and is 8.4 Å thick, with its lowest 50% of atoms held. It has (111) terraces three atoms wide, between (100) steps. In rev-vdW-DF2's tests of this slab with Cl, CO and an adatom, a finer k-mesh than the energies' moved an energy of adsorption by up to 0.02 eV (1.3%), a wider cell (where the site was the same) by 0.006 eV (0.4%), and more held layers by 0.03 eV (1.7%), where the percentages are of those energies' mean size. The clean slab has no moment in rev-vdW-DF2, but r²SCAN+rVV10 has a magnetic state that is 2 meV an atom lower, which isn't used.", "method": "Plane-wave PAW DFT in our DFT code. rev-vdW-DF2 made the structures and vibrations, from starts that learned potentials proposed, and r²SCAN+rVV10, optB88-vdW and RPBE are single points on those structures. optB88-vdW is close kin to rev-vdW-DF2, so their agreement shows little, and RPBE has no dispersion, so it binds large fragments too weakly. A star marks what is adsorbed. Each fragment is alone in its cell on a clean face, where a film that grows is crowded and rough. Energies are electronic, with no zero-point energy unless they say so. The slab is Rh72, with its lowest 36 atoms held, in a cell of 1.07 nm² by 25 Å, with a dipole correction. Its k-mesh is 2×2 shifted for structures and 3×3 for energies, which are extrapolated from a Gaussian smearing of 0.2 eV. Each energy had a search for lower electronic states. rev-vdW-DF2's also tested for a magnet, and the other methods have spin only where it found one. Wavenumbers are with the slab held still, so by the reduced mass the stretch of a bond to one of its atoms is too low, by up to about half where that atom is much the lighter. Reactants and products are each at their lowest found, and apart, from runs that aren't among those timed here. Atoms count as bonded within 1.22 times the sum of their covalent radii plus 0.1 Å, and hollows of different stacking aren't told apart.", "search": "The learned potential PET-MAD began 18 scans and 40 guesses with the bonds half made, and refined the lowest, which it also tried at 24 other places. Another learned potential climbed from 32 copies of the lowest tops. DFT tried 2 of the lowest paths, and a lower one may exist. Moves between sites and conformers are taken to be faster than the step. One calculator jumped between all these structures, which is the likely cause of any warning on its trajectory's energy.", "known_errors": ["Against 15 barriers of small molecules on Ru, Rh, Ir and NiAl, derived from measurements (three are those of functionals that match molecular beams, one of them RPBE), the mean absolute error was 0.41 eV (46% of the mean size) in rev-vdW-DF2, 0.50 (55%) in r²SCAN+rVV10, 0.35 (39%) in optB88-vdW and 0.16 (18%) in RPBE. On average rev-vdW-DF2 put the 7 from the gas 0.56 eV (77%) too low, the 5 splittings on the surface 0.29 eV (31%) too low and the 3 recombinations 0.28 eV (22%) too high. In rev-vdW-DF2, 29 differences between them of over 0.2 eV (0.87 on average) were 58% off, and 86% had the right sign. So rev-vdW-DF2 missed our pass mark (0.2 eV and 25%, with differences under 50% off and 85% right in sign). RPBE met it. Trends between faces are barely tested. No measured case had a halogen, a precursor or a large ligand, or was on Mo or a silicide.", "A random 162 steps were searched again on PET-MAD alone, about three times as hard and from another seed. In rev-vdW-DF2 its top was over 0.1 eV lower (about 14% of a typical barrier) in 24, and that much higher in 11. Only 10 of the lower ones were converged saddles that lead to the products, and those were at most 0.5 eV lower.", "As a test of the program alone, VASP made r²SCAN+rVV10 single points on the same structures for 1099 steps of smaller fragments without spin. Its barriers differed from our DFT code's by a mean 0.004 eV (0.6% of their mean size), and by at most 0.03."], "outcome": "The top is a saddle that was converged on DFT's forces, with a negative curvature along its mode. DFT relaxations from its two sides gave the structures before and after it. Those could stop at 0.05 eV/Å, so either may be a shelf and no true minimum.", "top_above_the_reactants_eV": {"rev-vdW-DF2": 1.03, "r²SCAN+rVV10": 0.99, "optB88-vdW": 1.15, "RPBE": 1.13, "range": "0.16 eV, 15% of their mean size (0.16 eV without RPBE)"}, "reaction_energy_eV": {"rev-vdW-DF2": 0.41, "r²SCAN+rVV10": 0.3, "optB88-vdW": 0.52, "RPBE": 0.51, "range": "0.22 eV, 51% of their mean size (0.22 eV without RPBE)", "signs": "agree"}, "rates": {"about": "By transition-state theory, at kT/h over the highest in free energy of the top and the two sides, with no tunnelling, diffusion or count of equivalent paths. Where two fragments meet, a constant is per site, and is to be multiplied by both coverages. The adsorbate's atoms vibrate harmonically on a rigid slab, with imaginary modes and those under 50 cm⁻¹ raised to that, which understates the entropy of what is loosely bound.", "°C": [200, 300, 400], "forward": {"rev-vdW-DF2_zero_point_change_to_the_top_eV": -0.17, "rev-vdW-DF2_prefactor_over_the_top_at_300_°C_per_s": "1.3e+13", "log10_rate_constant_per_s": {"rev-vdW-DF2": [3.8, 5.5, 6.7], "r²SCAN+rVV10": [4.3, 5.9, 7.0], "optB88-vdW": [2.6, 4.5, 5.9], "RPBE": [2.8, 4.7, 6.0], "range": [1.7, 1.4, 1.1], "range_without_RPBE": [1.7, 1.4, 1.1]}}, "backward": {"rev-vdW-DF2_zero_point_change_to_the_top_eV": -0.02, "rev-vdW-DF2_prefactor_over_the_top_at_300_°C_per_s": "7.6e+12", "log10_rate_constant_per_s": {"rev-vdW-DF2": [6.4, 7.5, 8.4], "r²SCAN+rVV10": [5.6, 6.9, 7.9], "optB88-vdW": [6.3, 7.5, 8.3], "RPBE": [6.5, 7.6, 8.4], "range": [0.9, 0.7, 0.5], "range_without_RPBE": [0.8, 0.6, 0.5]}}}, "in_rev-vdW-DF2": {"apart": {"CCHCHCHC*": "C to 3 Rh (×2); C to 1 Rh (×2); C to 2 Rh", "CCHCHCC*": "C to 3 Rh (×2); C to 2 Rh; C to 1 Rh", "H*": "H to 2 Rh"}, "along_the_path": {"before": {"eV_against_the_top_on_the_structures_mesh": -0.92, "parting_C6–H7_Å": 1.1, "bonded": "C to 3 Rh (×2); C to 2 Rh (×2); C to 1 Rh"}, "top": {"eV_against_the_top_on_the_structures_mesh": 0.0, "parting_C6–H7_Å": 1.72, "bonded": "C to 3 Rh (×2); C to 1 Rh (×2); C to 2 Rh; H to 1 Rh"}, "after": {"eV_against_the_top_on_the_structures_mesh": -0.62, "parting_C6–H7_Å": 3.04, "bonded": "C to 3 Rh (×2); C to 1 Rh; C to 2 Rh; H to 2 Rh"}}, "at_the_top": {"bonds_to_the_slab_Å": {"C1–Rh(s)": [2.0, 2.02, 2.03], "C2–Rh(s)": [2.5], "C4–Rh(s)": [2.11], "C6–Rh(s)": [2.1, 2.19], "H7–Rh(s)": [1.62], "C8–Rh(s)": [1.97, 1.98, 2.05]}, "own_bonds_Å": {"C1–C2": 1.44, "C2–H3": 1.1, "C2–C4": 1.45, "C4–H5": 1.09, "C4–C6": 1.45, "C6–C8": 1.42}, "bader_charge_e": -0.79, "bader_charges_e": {"C1": -0.31, "C2": -0.08, "H3": 0.07, "C4": -0.06, "H5": 0.07, "C6": -0.16, "H7": -0.01, "C8": -0.31}, "work_function_eV": {"clean": 5.15, "with_it": 4.77}, "d_band_centre_of_the_bonded_atoms_when_clean_eV": -1.79, "largest_move_of_a_slab_atom_Å": 0.24, "wavenumbers_cm-1": "825i 219 232 330 358 394 400 430 453 510 517 593 718 764 837 933 1019 1114 1260 1262 1325 1783 3000 3073", "structure_Å": "C1 0.00 0.00 0.12; C2 -0.35 -0.73 1.32; H3 -1.00 -0.24 2.06; C4 0.32 -1.95 1.73; H5 0.07 -2.37 2.71; C6 1.39 -2.52 0.93; H7 2.21 -3.87 1.60; C8 2.20 -1.77 0.03; Rh(s) -1.23 0.63 -1.32; Rh(s) 0.87 -1.07 -1.36; Rh(s) 1.19 1.49 -0.54; Rh(s) -0.60 -2.89 0.08; Rh(s) 1.65 -4.47 0.20; Rh(s) 3.02 -2.84 -1.40; Rh(s) 3.35 -0.27 -0.55"}}, "run_times": ["a search for a fragment's poses with the learned potential PET-MAD (80 atoms): 550 s on 16 vCPUs (AMD EPYC).", "a search for a step's saddles with the learned potential PET-MAD (80 atoms): 513 s on 16 vCPUs (Intel Xeon).", "rev-vdW-DF2 search for a saddle and its ends in our DFT code, with the learned potential PET-MAD choosing the steps (80 atoms): 747 s on 16 vCPUs (Intel Xeon).", "rev-vdW-DF2 relaxation of a slab in our DFT code (72 atoms): 34 s on 16 vCPUs (AMD EPYC).", "rev-vdW-DF2 single point on a slab in our DFT code, with a search for lower electronic states, 3 runs (72 to 80 atoms): 25 to 473 s each on 16 vCPUs (AMD EPYC, Intel Xeon).", "r²SCAN+rVV10 single point on a slab in our DFT code, with a search for lower electronic states, 2 runs (72 to 80 atoms): 122 to 241 s each on 16 vCPUs (AMD EPYC, Intel Xeon).", "optB88-vdW single point on a slab in our DFT code, with a search for lower electronic states, 2 runs (72 to 80 atoms): 38 to 89 s each on 16 vCPUs (AMD EPYC, Intel Xeon).", "RPBE single point on a slab in our DFT code, with a search for lower electronic states, 2 runs (72 to 80 atoms): 29 to 151 s each on 16 vCPUs (AMD EPYC, Intel Xeon).", "searches for saddles and their ends with a learned potential, and not DFT (80 atoms): 10 s on one shared H100.", "rev-vdW-DF2 force constants of an adsorbate by finite differences in our DFT code, 2 runs (80 atoms): 444 to 1,015 s each on 16 vCPUs (AMD EPYC, Intel Xeon)."]}